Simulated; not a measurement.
{"material": "amorphous Ge₂₆P₁₄Si₇Te₅₃", "nominal_atomic_percent": {"Ge": 26.0, "P": 14.0, "Si": 7.0, "Te": 53.0}, "how_its_cells_were_made": "A learned potential (a NEP) cooled 6 melts of about 100 atoms (starting temperature 1200 K) at 0.7 K/ps, under 0.3 GPa, and another, PET-MAD, annealed them. VASP, in r²SCAN+rVV10 without spin, then relaxed each glass's atoms and volume at 0 K. The melts were cooled under a load, which was chosen to bring six trial glasses near their measured densities. So fast a quench leaves more disorder than a real glass has, and the composition may really crystallise or unmix.", "cell": "Number 6 of 6. One cell's values scatter about the glass's.", "atoms_in_the_cell": {"Ge": 26, "P": 14, "Si": 7, "Te": 53}, "structure": {"method": "A learned potential's quench, last relaxed in r²SCAN+rVV10 by our DFT code.", "cubic_cell_side_angstrom": 14.766, "positions_angstrom": {"Ge": [[4.73, 13.52, 12.87], [14.28, 8.55, 3.75], [9.78, 9.86, 2.69], [0.78, 4.61, 12.05], [7.05, 6.0, 10.37], [7.28, 12.56, 9.4], [12.1, 13.47, 11.76], [9.25, 5.94, 9.32], [10.79, 11.02, 5.84], [12.49, 11.56, 0.58], [5.83, 0.58, 6.21], [11.3, 13.98, 7.78], [0.87, 9.66, 9.06], [9.32, 14.52, 14.09], [0.02, 13.25, 8.36], [12.84, 7.76, 1.75], [3.68, 11.67, 8.9], [4.13, 4.9, 13.22], [4.12, 4.85, 10.69], [12.23, 1.91, 5.59], [6.55, 2.08, 0.08], [0.47, 9.75, 13.95], [3.6, 14.15, 9.27], [11.12, 6.21, 13.08], [11.97, 6.5, 6.86], [1.59, 6.5, 0.49]], "P": [[5.73, 7.28, 1.33], [14.33, 6.19, 4.54], [14.75, 12.1, 0.24], [12.86, 14.6, 2.2], [11.73, 13.84, 0.39], [2.97, 5.98, 2.71], [0.14, 13.91, 13.74], [10.14, 3.84, 9.88], [12.87, 0.01, 13.58], [4.42, 7.62, 3.08], [1.04, 0.4, 0.67], [6.18, 4.29, 14.15], [13.98, 1.57, 1.25], [4.11, 4.13, 2.64]], "Si": [[5.87, 5.02, 1.47], [0.19, 13.53, 1.98], [13.54, 4.54, 3.25], [1.75, 6.0, 4.63], [12.37, 4.26, 9.78], [4.83, 4.36, 4.81], [5.81, 13.46, 1.73]], "Te": [[12.56, 9.13, 14.17], [4.83, 6.94, 9.33], [8.51, 10.27, 0.42], [1.41, 9.02, 1.63], [12.43, 0.42, 9.83], [13.07, 10.38, 9.12], [5.56, 12.41, 4.0], [5.08, 1.1, 1.99], [12.71, 9.14, 6.37], [13.48, 3.26, 7.75], [9.63, 4.03, 12.31], [13.83, 11.56, 11.68], [2.62, 4.11, 6.03], [0.94, 7.21, 12.34], [8.33, 13.04, 1.41], [5.75, 11.58, 11.56], [1.2, 12.49, 3.94], [1.35, 7.26, 8.05], [6.02, 0.29, 8.88], [5.99, 6.64, 4.83], [6.79, 0.41, 12.87], [9.27, 7.01, 7.03], [11.95, 11.37, 3.14], [12.8, 6.77, 9.61], [8.99, 2.46, 0.95], [6.5, 3.13, 6.23], [2.9, 0.15, 11.63], [8.94, 7.19, 14.56], [1.71, 11.33, 7.17], [3.55, 14.2, 5.29], [6.34, 3.52, 10.6], [0.3, 2.48, 3.35], [7.46, 7.93, 12.14], [4.06, 12.31, 0.33], [1.9, 0.56, 7.68], [10.35, 7.76, 10.93], [2.1, 3.51, 14.06], [5.86, 10.93, 7.75], [9.95, 11.77, 8.29], [13.26, 13.42, 6.12], [13.33, 5.3, 0.83], [7.91, 4.37, 2.76], [1.93, 3.76, 9.89], [13.29, 3.36, 12.0], [10.35, 7.3, 2.55], [11.24, 3.96, 4.1], [9.71, 12.62, 12.23], [7.88, 14.06, 5.19], [2.75, 10.29, 10.88], [2.36, 8.25, 5.66], [4.04, 7.42, 14.16], [8.49, 9.95, 4.92], [9.77, 1.1, 6.74]]}}, "density": {"method": "The volume that VASP's r²SCAN+rVV10 gave after the learned potential's quench.", "known_error": "It was about 4% under the measured density in 32 chalcogenide glasses and films.", "g_per_cm3": 4.79}, "thermal_conductivity": {"method": "Calculated by the harmonic theory of Allen and Feldman, in r²SCAN+rVV10 without spin, by our plane-wave PAW DFT code. That relaxed the cell's atoms again at its volume, to 0.003 eV/Å, and found its force constants by perturbation theory, at 300 eV and Γ. They were interpolated to 4×4×4 wavevectors, with the long-ranged forces of the Born charges. A mode's diffusivity sums its couplings to the others by the heat flux, and we gave that sum's delta function a Gaussian's standard deviation of 0.37 meV, which is four spacings of the lower half of the modes. The modes have Bose–Einstein statistics, and the structure is frozen at every temperature. Anharmonicity, the long free paths of sound waves, any electrons' heat and a film's interfaces are left out.", "known_error": "It usually reads low, and it failed its check on changes. For about 35 chalcogenide glasses and films at room temperature, it gave a median of about 0.75 of the measured value, and 0.6 to 1.15 for eight in ten. Most bulk selenides read about 0.7, as did Ge₂Sb₂Te₅, the best-measured film, while one laboratory's films and two Te-rich glasses mostly read high. It followed the changes among bulk Ge–Ga–Se glasses, but among like tellurides it did worse than assuming none. Other temperatures are unchecked, and many such glasses soften or crystallise below 600 K.", "at_300_k_w_per_m_k": 0.127, "along_x_y_and_z_at_300_k_w_per_m_k": [0.131, 0.111, 0.14], "by_temperature_w_per_m_k": {"100 K": 0.118, "150 K": 0.124, "200 K": 0.126, "250 K": 0.127, "300 K": 0.127, "400 K": 0.128, "500 K": 0.128, "600 K": 0.128}}, "dielectric_response": {"method": "Perturbation theory in r²SCAN+rVV10 by our DFT code, on one shifted k-point, with the ions' part from the harmonic modes at Γ. One soft mode can dominate that part in a cell.", "known_error": "These weren't checked against measurements, and defect levels in a quenched cell's gap can inflate them. In 99 chalcogenide cells the electronic constant was a median 6% above that of a method in VASP, and the static one 9%. In this cell, the program warned that the k-points may be too few for this response.", "electronic_dielectric_constant": 13.7, "static_dielectric_constant": 28.7, "mean_born_charges_e": {"Ge": 2.07, "P": -0.73, "Si": 2.07, "Te": -1.1}}, "run_times": ["r²SCAN+rVV10 relaxation, perturbation theory with a field and Allen–Feldman sums in our DFT code (100 atoms): 1,201 s on 16 vCPUs (AMD EPYC)."]}